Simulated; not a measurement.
{"formula": "ScHfGe", "space_group": "P4/nmm", "property": "orbital make-up of the electronic states", "method": {"name": "r²SCAN, with Löwdin's projections of the states", "program": "our DFT code", "known_error": "In our tests on 61 crystals, our DFT code and VASP agreed within 0.05 eV on a centre and 1 point on a share nine times in ten, but another choice of orbitals often changes a share by 10 to 60% of itself, and typically moves a centre by 0.1 eV, or by 0.3 for an early metal's d and 0.7 for a metal's p."}, "notes": ["Our DFT code projects the states on free atoms' orbitals, made orthogonal by Löwdin's method, and our own script averages over energy, so counts and shares are approximate.", "A shell's centre is the mean energy of the middle 80% of its filled states, over all its element's atoms, and its marks are the means around their 10% and 90% points. Its count includes its share of the bonds, so a formally empty shell has one too.", "Energies are from the Fermi level, and states are counted down to −17 eV. A shell may have gaps between its marks, so its centre is a mean and needn't be a level. Weight in a distant band can pull a mark far out, and the centre too.", "Densities of states are of both spins, and are converged to about 5%, except beside narrow peaks and in dips. Those at the Fermi level are averaged over about 0.1 eV, so beside a steep edge they take in its tail.", "The rest of the states lies in shells that aren't named, such as most elements' outer s, or in no orbital, as between the atoms. Most metals' empty p shells aren't projected on, so their neighbours' counts and shares take in part of that weight.", "The d shell of Sc is wide enough to take in part of the neighbours' states, so its weight in the filled states and at the Fermi level can be too high.", "These states are calculated without spin–orbit coupling, which would split Hf 5d."], "values": {"filled_shells": {"Sc 3d": {"electrons_per_atom": 1.7, "centre_eV": -1.75, "lower_mark_eV": -5.4, "upper_mark_eV": -0.4}, "Hf 5d": {"electrons_per_atom": 3.2, "centre_eV": -1.76, "lower_mark_eV": -5.2, "upper_mark_eV": -0.3}, "Ge 4s": {"electrons_per_atom": 1.4, "centre_eV": -8.78, "lower_mark_eV": -9.5, "upper_mark_eV": -6.3}, "Ge 4p": {"electrons_per_atom": 3.4, "centre_eV": -2.56, "lower_mark_eV": -4.3, "upper_mark_eV": -0.9}}, "states_at_the_fermi_level_per_eV_per_atom": 0.55, "mean_states_per_eV_per_atom_in_ranges_from_the_fermi_level": {"−1.5 to 0 eV": 0.75, "−0.3 to 0 eV": 0.56, "0 to 0.3 eV": 0.58, "0 to 1.5 eV": 0.71}, "shares_at_the_fermi_level_percent": {"Hf 5d": 48, "Sc 3d": 36, "Ge 4p": 9, "the rest": 7}, "states_at_the_fermi_level_per_eV_per_atom_of_its_element": {"Sc 3d": 0.6, "Hf 5d": 0.78, "Ge 4s": 0.007, "Ge 4p": 0.14}}, "structure": {"origin_choice": 2, "cell": {"a": 4.054, "c": 7.473}, "sites": [["Sc", "2c", 0.25, 0.25, 0.3456], ["Hf", "2a", 0.75, 0.25, 0], ["Ge", "2c", 0.25, 0.25, 0.7238]], "relaxed_in": "r²SCAN", "starting_structure": "a calculated one from the Alexandria database"}, "ground_state": {"method": "r²SCAN", "program": "our DFT code", "energy_above_hull_meV_per_atom": 79, "magnetic_order": "none"}, "notes_on_the_results": {"notes": ["Within 1.5 eV of the Fermi level the density of states, per eV and atom and averaged over about 0.1 eV, is highest (1.55) at −0.95 eV. It stays above half of that from −1.18 to −0.78 eV. Within 1.5 eV of the Fermi level it is lowest (0.29) at −1.45 eV."]}, "run_times": {"this_property": ["Our DFT code, r²SCAN single point with density of states (6 atoms, 405 k-points, 2,304-point k-mesh for the density of states): 27 s on 4 vCPUs (AMD EPYC)."]}}